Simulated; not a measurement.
{"formula": "NH4BeCl3", "space_group": "P1", "property": "relaxed structure and formation energy", "method": {"name": "r²SCAN+rVV10", "program": "dft", "known_error": "On molecular and organic crystals with hydrogen in our tests, none with a Hubbard U, it put 14 formation energies 0.1 eV per atom below their measured enthalpies, and made volumes 5% too small, on average. Its competing phases and elements may have used any of our builds. Put on one zero, their energies agreed within 0.13 meV per atom in nine of ten, but about one magnetic run in fifty ended in another state."}, "notes": ["DFT took every step of the relaxation. No distortion of lower symmetry was looked for, except any that an order of spins or orbitals brings, so the crystal may be unstable against one.", "The hull is built from a list of measured and predicted phases of these elements, in the same method. Most of those were relaxed by a learned potential and then loosely by DFT, which in a few left the potential's cell as it was.", "The formation energy leaves out zero-point energy, which matters with so much hydrogen, and in our tests those of compounds rich in N–H bonds lay 0.06 to 0.19 eV per atom below their measured enthalpies.", "A label such as N1 counts that element's sites, in the structure's order.", "Our list of phases has no other structure of this formula, so none was compared.", "The gap in r²SCAN+rVV10 is typically 20 to 30% too narrow, by our tests."], "caution": "Some of these results are doubtful; see the notes after them.", "values": {"formation_energy_eV_per_atom": -1.04, "energy_above_hull_meV_per_atom": 13, "cohesive_energy_eV_per_atom": 3.48, "band_gap_eV": 5.81, "gap_is_direct": false, "least_direct_gap_eV": 5.87, "density_g_per_cm3": 1.81, "volume_Å3_per_atom": 13.59, "magnetic_order": "none", "dimensions_of_bonding": 1, "is_polar": true, "nearest_neighbours_Å": {"N–H": 1.02, "Be–Cl": 1.96}, "neighbours": {"N1, N2, N3 and N4": "4 H at 1.02 to 1.03 Å", "H1, H2, H4, H5, H6, H9, H10, H11, H12 and H15": "1 N at 1.02 to 1.03 Å, facing 1 Cl at 2.29 to 2.44 Å (N–H···Cl 158 to 176°)", "H3, H8 and H14": "1 N at 1.02 to 1.03 Å, facing 1 Cl at 2.56 to 2.73 Å (N–H···Cl 165 to 167°)", "H7, H13 and H16": "1 N at 1.03 Å, facing 1 Cl at 2.13 to 2.20 Å (N–H···Cl 161 to 162°)", "Be1, Be2, Be3 and Be4": "4 Cl at 1.96 to 2.08 Å [BeCl₄ tetrahedron, angles 100 to 128°]", "Cl1, Cl3, Cl5, Cl6, Cl7, Cl10, Cl11 and Cl12": "1 Be at 1.96 to 2.04 Å", "Cl2 and Cl8": "2 Be at 2.06 to 2.08 Å (110 to 111° apart)", "Cl4 and Cl9": "2 Be at 2.05 to 2.07 Å (79 to 80° apart)"}, "shortest_distances_of_other_pairs_Å": {"Be–Be": 2.64}, "lowest_mixture_of_other_formulas": [{"formula": "(NH4)2BeCl4", "space_group": "Pnma", "share_of_atoms": 0.833, "formation_energy_eV_per_atom": -0.921, "structure_is_by_analogy": true}, {"formula": "BeCl2", "space_group": "I4_1/acd", "share_of_atoms": 0.167, "formation_energy_eV_per_atom": -1.707, "structure_is_from": "the Materials Project"}], "energy_above_that_mixture_meV_per_atom": 13}, "structure": {"cell": {"a": 5.727, "b": 7.334, "c": 11.663, "alpha": 89.32, "beta": 87.02, "gamma": 89.42}, "sites": [["N", "1a", 0, 0, 0], ["N", "1a", -0.1045, 0.4741, 0.4881], ["N", "1a", 0.4567, 0.9618, 0.2712], ["N", "1a", 0.4401, 0.488, 0.7872], ["H", "1a", -0.0155, 0.9306, 0.0771], ["H", "1a", 0.1449, 0.0805, -0.0003], ["H", "1a", 0.3152, 1.0477, 0.2772], ["H", "1a", 0.0294, 0.5664, 0.4847], ["H", "1a", -0.0984, 0.3983, 0.4141], ["H", "1a", 0.4335, 0.8614, 0.3327], ["H", "1a", 0.606, 1.0349, 0.2842], ["H", "1a", 0.4309, 0.5781, 0.7197], ["H", "1a", 0.4695, 0.9043, 0.1913], ["H", "1a", 0.4289, 0.5605, 0.8626], ["H", "1a", 0.3032, 0.3987, 0.7853], ["H", "1a", 0.5954, 0.4159, 0.782], ["H", "1a", 0.852, 0.0789, -0.0095], ["H", "1a", 0.9141, 0.3874, 0.5568], ["H", "1a", 0.7383, 0.5431, 0.4957], ["H", "1a", 1.0174, -0.092, 0.9338], ["Be", "1a", -0.1649, 0.989, 0.7083], ["Be", "1a", 0.2053, 0.6079, 0.135], ["Be", "1a", 0.4928, 0.9796, 0.5655], ["Be", "1a", 0.7065, 0.3555, 0.1399], ["Cl", "1a", 0.4174, 0.7424, 0.0211], ["Cl", "1a", 0.4443, 0.4813, 0.2392], ["Cl", "1a", 0.3714, 0.2032, 0.4956], ["Cl", "1a", 0.4762, 0.9924, 0.7416], ["Cl", "1a", 0.3895, 0.7275, 0.5176], ["Cl", "1a", 0.5265, 0.2141, 0.0275], ["Cl", "1a", 0.8939, 0.2181, 0.2554], ["Cl", "1a", 0.9699, 0.4763, 0.0364], ["Cl", "1a", 0.8522, 0.9734, 0.5324], ["Cl", "1a", 0.9441, 0.2375, 0.7553], ["Cl", "1a", 0.9562, 0.7601, 0.7758], ["Cl", "1a", 0.9987, 0.7536, 0.2432]], "relaxed_in": "r²SCAN+rVV10", "before_relaxation": {"source": "a calculated one from the Alexandria database", "space_group": "P1", "cell": {"a": 5.797, "b": 8.061, "c": 14.273, "alpha": 80.05, "beta": 89.75, "gamma": 89.72}, "sites": [["N", "1a", 0, 0, 0], ["N", "1a", 0.0645, 0.3192, 0.547], ["N", "1a", 0.2775, 0.8651, 0.3217], ["N", "1a", 0.4638, 0.5592, 0.9356], ["H", "1a", 0.0395, 0.8769, 0.0303], ["H", "1a", 0.1291, 0.0758, 0.0194], ["H", "1a", 0.15, 0.94, 0.2854], ["H", "1a", 0.1671, 0.4194, 0.5599], ["H", "1a", 0.1727, 0.2223, 0.5325], ["H", "1a", 0.2183, 0.7415, 0.333], ["H", "1a", 0.3111, 0.9065, 0.3855], ["H", "1a", 0.3205, 0.591, 0.8928], ["H", "1a", 0.4282, 0.8768, 0.2818], ["H", "1a", 0.4343, 0.6044, 0.9989], ["H", "1a", 0.4813, 0.4291, 0.9533], ["H", "1a", 0.6126, 0.6112, 0.9021], ["H", "1a", 0.8419, 0.0352, 0.0247], ["H", "1a", 0.9662, 0.2739, 0.6062], ["H", "1a", 0.9657, 0.3612, 0.4875], ["H", "1a", 0.9937, 0.015, 0.9259], ["Be", "1a", 0.0583, 0.8758, 0.7486], ["Be", "1a", 0.1289, 0.4759, 0.2055], ["Be", "1a", 0.3171, 0.8268, 0.5969], ["Be", "1a", 0.6341, 0.2153, 0.1588], ["Cl", "1a", 0.2765, 0.6794, 0.1254], ["Cl", "1a", 0.3808, 0.2888, 0.244], ["Cl", "1a", 0.4115, 0.0304, 0.5031], ["Cl", "1a", 0.4133, 0.8595, 0.7327], ["Cl", "1a", 0.4247, 0.6121, 0.5615], ["Cl", "1a", 0.4959, 0.1712, 0.0324], ["Cl", "1a", 0.7753, 0.0031, 0.2261], ["Cl", "1a", 0.8821, 0.3967, 0.1144], ["Cl", "1a", 0.9628, 0.8291, 0.6174], ["Cl", "1a", 0.9652, 0.1044, 0.7707], ["Cl", "1a", 0.9651, 0.6913, 0.8562], ["Cl", "1a", 0.9891, 0.5205, 0.3252]]}}, "notes_on_the_results": {"notes": ["The crystal's relaxation moved far from the starting structure.", "Through their 4 Cl, Be1 and Be3 each share an edge with 1 Be. Through their 4 Cl, Be2 and Be4 each share corners with 2 Be (Be–Cl–Be 110 to 111°). That count leaves out N.", "The strongest bonds, judged by their lengths, form chains and separate Be₂Cl₆ and NH₄ groups, and the shortest contact between those is H–Cl at 2.13 Å. Between atoms other than H it is N–Cl at 3.05 Å.", "Started from a learned potential's guess instead, DFT ends with 24 of the 36 atoms over 0.15 Å from the places that are given, by up to 1.51 Å for H. That is 10 meV lower for all 36 atoms together, though on another k-mesh.", "The formation energy is relative to N₂ molecules, H₂ molecules, hcp Be and Cl₂ molecules.", "No moments survive from a start with parallel spins.", "The band gap is indirect, from the zone-boundary point k = (0.5, 0, 0) to Γ. The least direct gap lies at Γ. Here k is in the reciprocal axes of the conventional cell."]}, "run_times": {"relaxation_and_ground_state": ["The learned potential PET-MAD, first guess at the structure, which DFT may not use (36 atoms): 25 s on 4 vCPUs (AMD EPYC).", "r²SCAN+rVV10 single point, 2 runs (36 atoms, 18 k-points, spin-polarised): 10 to 31 s each on 16 vCPUs.", "r²SCAN+rVV10 relaxation, 7 runs (36 atoms): from 8 s (18 k-points, 2 steps) to 63 s (96 k-points, 2 steps) on 16 vCPUs, summing to 3.6 min.", "r²SCAN+rVV10 single point with band energies, 2 runs (36 atoms, 24 k-points): 7 s (bands at 14 k-points) and 20 s (bands at 104 k-points) on 16 vCPUs (AMD EPYC).", "Together these used 78 vCPU-minutes."]}}